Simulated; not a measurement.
{"formula": "Na7Co2O6", "space_group": "C2/c", "property": "relaxed structure and ground state", "method": {"name": "vdW-DF-cx", "program": "VASP 6.6.1", "in_general": "The crystal is relaxed with density functional theory in VASP, a plane-wave PAW code, using vdW-DF-cx, a nonlocal van der Waals functional, with spin. DFT starts from a learned potential's guess (PET-MAD or PET-OMat) where that lies near the starting structure, and from the starting structure too where the guess goes far. A few collinear magnetic orders are tried wherever a moment survives, and the relaxation keeps the starting symmetry unless such an order lowers it. All this is at 0 K, for perfectly ordered crystals, without zero-point energy, spin–orbit coupling or a Hubbard U. VASP gives the energies, forces and stresses, and our own optimiser moves the atoms and the cell, with the stress corrected for the finite cutoff.", "caveats": ["This functional's exchange is a GGA's, which makes a magnetic insulator's gap far too narrow, or closes it. In our test rev-vdW-DF2 gave NiCl₂ 1.0 eV, where HSE06 gave 4.2.", "The ground state's runs didn't search the filling of the open d or f shell, so a state of lower energy, perhaps with a gap, may have been missed."]}, "notes": ["This functional's exchange is a GGA's, which makes a magnetic insulator's gap far too narrow, or closes it. In our test rev-vdW-DF2 gave NiCl₂ 1.0 eV, where HSE06 gave 4.2."], "structure": {"cell": {"a": 14.834, "b": 5.753, "c": 10.508, "beta": 105.47}, "sites": [["Na", "4e", 0, 0.0777, 0.25], ["Na", "8f", 0.0587, 0.3585, 0.6458], ["Na", "8f", 0.1683, 0.4108, 0.4053], ["Na", "8f", 0.2249, 0.0348, 0.8083], ["Co", "8f", 0.1254, 0.1144, 0.0379], ["O", "8f", 0.0951, 0.229, 0.8743], ["O", "8f", 0.1205, 0.273, 0.1865], ["O", "8f", 0.1758, 0.1712, 0.5835]], "relaxed_in": "vdW-DF-cx", "starting_structure": "a measured one from the Crystallography Open Database", "before_relaxation": {"space_group": "C2/c", "cell": {"a": 14.603, "b": 5.813, "c": 10.586, "beta": 104.97}, "sites": [["Na", "4e", 0, 0.0718, 0.25], ["Na", "8f", 0.0603, 0.3633, 0.6507], ["Na", "8f", 0.167, 0.4054, 0.4053], ["Na", "8f", 0.2239, 0.0334, 0.806], ["Co", "8f", 0.1238, 0.1159, 0.039], ["O", "8f", 0.0958, 0.2322, 0.8764], ["O", "8f", 0.1205, 0.2742, 0.1872], ["O", "8f", 0.1733, 0.1696, 0.5803]]}}, "values": {"volume_Å3_per_atom": 14.4, "density_g_per_cm3": 2.88, "formation_energy_eV_per_atom": -1.288, "band_gap_eV": 0.0, "magnetic_order": "antiferromagnetic", "net_spin_moment_μB_per_formula_unit": 0.0, "largest_atomic_spin_moment_μB": 2.35}, "measured": ["Measured at an unlisted temperature: a = 14.603 Å, b = 5.813 Å, c = 10.586 Å and β = 104.97° (Sofin et al., Solid State Sciences 6, 1163, 2004; COD 1534980). The relaxed volume is 0.4% smaller. In the measured cell, the relaxed fractional coordinates put every atom within 0.06 Å of its measured place."], "notes_on_the_results": {"notes": ["Relaxed Na₇Co₂O₆: space group C2/c, 30 atoms in the primitive cell, 14.40 Å³ per atom, 2.88 g/cm³", "Neighbours: Na1 has 4 O (2 at 2.35 and 2 at 2.41 Å) [NaO₄, with angles of 86, 97, 123 and 125°]. Na2 and Na3 have 4 O at 2.28 to 2.43 Å [NaO₄, with angles of 87 to 129°]. Na4 has 5 O at 2.41 to 2.64 Å [distorted NaO₅ square pyramid]. Co has 3 O (1 at 1.78, 1 at 1.82 and 1 at 1.83 Å) [CoO₃ trigonal plane]. O1, O2 and O3 have 1 Co at 1.78 to 1.83 Å and 5 Na at 2.28 to 2.64 Å. The shortest Na–Co distance is 2.96 Å, Na–Na 2.96 Å and Co–Co 3.82 Å.", "Formation energy: −1.288 eV per atom, from bcc Na (space group Im-3m), ferromagnetic hcp Co (space group P6_3/mmc) and O₂ molecules.", "Magnetism: antiferromagnetic, with no net moment. Spins are opposed in all of the Co–Co pairs at 3.82 Å and in all at 4.28 Å. The spins form alternating (010) layers, 1.3 to 1.6 Å apart. The moments within atomic spheres, whose radii are about 0.4 of each atom's shortest bond and so grow with it, are Co ±2.35, O1 ±0.27, O2 ±0.26, O3 ±0.27 μB.", "This is the lowest state found from ten collinear starts. On the structure relaxed from parallel spins, rougher runs with fewer k-points give the states these energies in meV per Co, by the share of Co–Co pairs that are opposed: this order (all at 3.82 Å, all at 4.28 Å and all at 5.42 Å), −9.3; all at 3.82 Å, none at 4.28 Å and none at 5.42 Å, −6.5; none at 3.82 Å, all at 4.28 Å and all at 5.42 Å, −4.7; all at 3.82 Å, none at 4.28 Å and all at 5.42 Å, −1.1; parallel, 0. With the full k-points, and relaxed only where that promised a gain, this state lies 9.3 meV per Co below parallel spins. Relaxing this order promised next to no gain, so its structure is the one to which the parallel start relaxed. The list leaves out further states, from −0.9 up.", "Band gap (vdW-DF-cx): none, or under 0.05 eV. Its Fermi level lies less than 0.1 eV above a gap of about 0.6 eV, with 2 electrons between them for every 30 atoms. The density of states at the Fermi level, averaged over about 0.1 eV, is 0.65 per eV per atom."]}, "run_times": {"this_calculation": ["The learned potential PET-OMat, first guess at the structure, which DFT may not use (30 atoms): 11 s on 4 vCPUs (AMD EPYC).", "VASP, vdW-DF-cx single point, 13 runs: from 2.5 min (30 atoms, 15 k-points, spin-polarised, light settings) to 22 min (60 atoms, 30 k-points, spin-polarised, light settings) on 32 vCPUs, summing to 2.3 h.", "The learned potential PET-OMat, finite-difference Hessian to precondition DFT's relaxation (30 atoms): 9 s on 4 vCPUs (Intel Xeon).", "VASP, vdW-DF-cx relaxation (30 atoms, 50 k-points, spin-polarised, 5 steps): 36 min on 32 vCPUs (AMD EPYC).", "VASP, vdW-DF-cx single point with band energies (30 atoms, 120 k-points, bands at 88 k-points, spin-polarised): 24 min on 32 vCPUs (Intel Xeon).", "Together these used 107 vCPU-hours."]}}